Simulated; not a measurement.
{"film": "amorphous In–Ga–Zn oxide (In:Ga:Zn = 1:1:4)", "defect": "an oxygen vacancy", "method": "Plane-wave PAW DFT in VASP 6.6.1, with the potentials In_d, Ga_d_GW, Zn, O and H, at 450 eV, in a periodic amorphous cell of about 72 metal atoms, made self-consistent at the one k-point (¼, ¼, ¼). Each run begins with a rough one in PBEsol, which in a charged cell gives a BRMIX warning, as it starts from neutral atoms. Every run is a single point at a structure that r²SCAN relaxed in our DFT code, in a cell that a learned potential had quenched. A defect's structure is a minimum from a search about one site. It needn't be the lowest there, nor its charge the stable one. The cell has one defect for about 100 O, and a uniform background cancels any charge. Its O are matched to the perfect film's by the least movement, which also names any vacant site, and a distance from the defect is from the nearest of that site and its H. r²SCAN and LAK are meta-GGAs, and HSE06 is a screened hybrid. A shift is a core electron's binding energy, as XPS sees it, less its element's mean in the perfect cell. An initial-state shift has no hole, and is that of the depth of r²SCAN's 1s level, for the metals too. A shift with the hole comes from the cost in total energy of taking an electron from one atom's O 1s, In 3d, Ga 2p or Zn 2p shell and out of the cell, while the valence electrons relax, without spin, and the atoms and the other core electrons are held. That cost less the 1s level's depth is set against its mean over eight O, or two atoms of that metal, drawn at random from the perfect cell, and the difference is added to the initial-state shift. A defect's cell is aligned with the perfect one on the levels of the half of the atoms that lie furthest from the defect. The atoms described are any hydroxyl's O, the nearest metal to any H on metal and, where electrons are trapped, the nearby metal or pair of metals whose spheres gain most s electrons in r²SCAN. Beside an H, those must also match the metals that hold the electrons in our DFT code. If that leaves no O or no metal, the most changed one is added, which is that within 4 Å whose 1s level the defect moves most, up or down. In, Ga and Zn count as bonded to O within 2.65, 2.35 and 2.5 Å, and to H within 2.45, 2.2 and 2.25, and H to O within 1.3.", "film's_making": "The film is modelled by 6 cubic, periodic and stoichiometric cells of 156 atoms, with no surface and no hydrogen of their own. A learned potential cooled each from a melt, at 10 K/ps from 1,900 to 700 K, at no pressure. 2 more of this film's cells were dropped for beginning to crystallise. r²SCAN relaxed the cells to zero pressure, though a cube keeps a shear stress of about 1 GPa, and aged them: it put a vacancy (neutral, and +2) or a proton at each O, or a hydride beside each metal atom, relaxed, undid that and relaxed again, and kept any form that was over 0.04 eV lower with no O–O or metal–metal bond. A wider search can still find lower ones. A sputtered or ALD film isn't made so, and its structure may differ.", "known_errors": "An initial-state shift can have the wrong sign beside a defect: in our first 450 or so defects, r²SCAN's hole added 0.4 to 1.0 eV at a hydroxyl, and took 0.3 to 1.0 eV from a metal with trapped electrons, 0.2 ± 0.1 from a hydride's metal and 0.1 ± 0.2 from an O beside a vacancy. Beside a charged defect that was alone, with no free carriers, the shifts would be roughly 0.2 eV higher for each positive charge and lower for each negative one, which can be 100% of them, and that isn't added. The few drawn atoms leave the zero of the shifts with a hole unsure by about 0.04 eV, or 8% of a shift of 0.5 eV. In five defects' cells, a cutoff of 600 eV or four k-points moved r²SCAN's shifts by at most 0.01 eV, or 2% of their mean size. Between gases, such shifts were within about 5% of those of PySCF with all electrons, though each metal had only two or three gases. No larger cell was tried, and no second code has repeated a film.", "lab_check": "Against hydroxyls' measured O 1s shifts in eight crystalline hydroxides and oxyhydroxides, r²SCAN's were 14% (0.16 eV) off on average, mostly too small, which passes our bar of 25%. LAK's and HSE06's were 12% off. In amorphous InGaZnO₄, ZnGa₂O₄ and ZnAl₂O₄, seven separations of O 1s from a metal's line, less the same in that metal's own oxide, were 92% (0.23 eV) off in r²SCAN, which misses that bar, though the sources themselves scatter by 0.1 to 0.3 eV. The shifts of metal–metal bonds in GaSe and InSe had the right sign and were 33% too small, but are too few for a test. No shift at a vacancy or a hydride was checked.", "series": "XPS shifts: oxygen vacancies in amorphous In–Ga–Zn oxide (In:Ga:Zn = 1:1:4)", "cell": {"name": "cell 6, site 102", "atoms_with_no_defect": "In12 Ga12 Zn48 O84", "side_Å": 12.51, "film's_density_g/cm³": 5.7}, "charge": "+2", "metals_about_the_vacant_site_in_the_perfect_film": "Zn4", "atoms_within_4_Å_of_the_defect_or_described_below,_by_their_numbers_in_this_cell,_xyz_in_Å": "the vacant site: 0.00 0.00 0.00; Zn 60: -1.54 -0.58 0.93; Zn 39: -0.24 1.95 0.56; O 146: -1.35 -1.21 -0.97; Zn 69: -0.89 0.39 -1.96; O 134: -0.72 0.74 2.09; Zn 71: 2.13 -1.24 -0.15; O 80: -0.02 2.22 -1.57; O 92: 2.91 0.46 -0.24; O 113: 1.28 2.87 1.21; O 149: -1.91 -2.41 1.43; O 150: -1.96 2.80 0.30; O 78: 2.10 -2.36 1.35; Zn 48: -1.49 -3.08 -0.34; O 119: -2.88 0.86 -1.73; O 74: 2.21 -1.98 -1.88; O 129: 0.20 0.14 -3.52; O 147: -3.35 0.33 1.18; Ga 15: -3.37 1.67 -0.09; O 142: 1.59 0.43 3.39; Zn 67: 1.68 -1.67 3.07; Zn 54: 1.14 1.91 -3.19; Ga 21: 1.82 2.14 2.78; Zn 52: -2.59 1.23 2.75; Zn 32: -3.36 -1.17 -1.78; Zn 43: 0.56 -3.13 -2.40", "about_this_form": ["The film doesn't go back once this defect is undone, so its changes include a lasting rearrangement."], "atoms": [{"line": "O 1s of atom 146", "is": "the most changed O within 4 Å", "neighbours_(and_how_many_O_each_metal_has)": "Zn at 1.94 Å (4 O), Zn at 1.98 Å (4 O), Zn at 2.01 Å (4 O), Zn at 2.17 Å (5 O)", "from_the_defect_Å": 2.06, "in_the_perfect_film": "Zn at 1.93 Å (4 O), Zn at 1.99 Å (4 O), Zn at 2.00 Å (4 O), Zn at 2.05 Å (4 O)", "moved_from_there_Å": 1.22, "initial-state_shift_in_r²SCAN_eV": 0.26, "of_which_the_change_from_the_perfect_film_eV": 0.77, "shift_with_the_hole_eV": {"r²SCAN": -0.02, "LAK": -0.03, "HSE06": -0.03}}, {"line": "Zn 2p of atom 71", "is": "the most changed metal within 4 Å", "neighbours": "O at 1.87, 1.88 and 1.88 Å; nearest metal Zn at 2.99 Å", "from_the_defect_Å": 2.47, "in_the_perfect_film": "O at 1.93, 1.96, 1.97 and 1.97 Å; nearest metal Zn at 3.07 Å", "moved_from_there_Å": 0.53, "initial-state_shift_in_r²SCAN_eV": 0.93, "of_which_the_change_from_the_perfect_film_eV": 1.08, "shift_with_the_hole_eV": {"r²SCAN": 0.74, "LAK": 0.76, "HSE06": 0.81}}], "other_atoms_within_4_Å": {"columns": "the atom (and its neighbours), its distance from the defect in Å, its initial-state shift in r²SCAN, and the change in that from the perfect film, in eV", "rows": ["Zn 60 (4 O) 1.89 0.49 0.45", "Zn 39 (4 O) 2.04 0.67 0.57", "Zn 69 (4 O) 2.19 0.60 0.64", "O 134 (GaZn3, was Ga2Zn2) 2.33 0.22 0.30", "O 80 (InZn3, was In2Zn2) 2.72 0.56 0.29", "O 92 (GaZn2) 2.96 0.48 0.53", "O 113 (InGaZn) 3.37 0.47 0.59", "O 149 (InZn3) 3.39 0.20 0.31", "O 150 (InGaZn2) 3.43 0.28 0.01", "O 78 (Zn4) 3.43 0.43 0.37", "Zn 48 (4 O) 3.44 0.06 0.61", "O 119 (Ga2Zn2, was Ga2Zn) 3.47 0.50 0.12", "O 74 (InZn3) 3.51 0.20 0.28", "O 129 (Zn4) 3.53 -0.03 -0.09", "O 147 (GaZn2) 3.57 0.03 -0.14", "Ga 15 (4 O) 3.76 0.25 0.01", "O 142 (InGa2Zn) 3.77 0.07 0.21", "Zn 67 (4 O) 3.88 -0.03 0.22", "Zn 54 (4 O) 3.89 0.34 0.12", "Ga 21 (4 O, was 5 O) 3.96 0.46 0.29", "Zn 52 (4 O) 3.97 0.19 0.12", "Zn 32 (5 O, was 4 O) 3.98 0.16 0.40", "Zn 43 (4 O) 3.98 0.86 0.80"]}, "initial-state_shifts_in_r²SCAN_of_the_cell's_83_O": {"mean_change_from_the_perfect_film_of_the_13_within_4_Å_eV": 0.27, "greatest_eV": {"here": 0.91, "at_the_same_sites_in_the_perfect_film": 0.64}, "number_over_+0.8_eV": {"here": 2, "at_the_same_sites_in_the_perfect_film": 0}}, "rough_addition_to_the_shifts_beside_the_defect_if_it_were_alone,_with_no_background_or_free_carriers,_as_a_point_charge_in_the_film's_calculated_static_permittivity_eV": 0.44, "mean_seconds_for_one_hole_on_16_vCPUs,_with_the_last_two_starting_from_r²SCAN's_orbitals": {"the start in PBEsol": 250, "r²SCAN": 427, "LAK": 421, "HSE06": 2784}, "run_times": ["r²SCAN ground state, with core levels and field gradients, in VASP, 2 runs (155 to 156 atoms): 666 to 728 s each on 16 vCPUs (AMD EPYC, Intel Xeon).", "single points with a core hole in r²SCAN, then LAK, then HSE06, in VASP, 2 runs (155 atoms): 3,719 to 4,049 s each on 16 vCPUs (AMD EPYC).", "LAK ground state, with core levels and field gradients, in VASP (155 atoms): 690 s on 16 vCPUs (AMD EPYC).", "HSE06 ground state, with core levels and field gradients, in VASP (155 atoms): 3,762 s on 16 vCPUs (AMD EPYC)."]}